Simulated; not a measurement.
{"material": "amorphous SiO₂/largely crystalline HfO₂ with an oxide layer of 75% Ti and 25% Pm", "family": "dipole layers between amorphous silica and largely crystalline hafnia", "design": {"dopant": "Ti", "codopant": "Pm", "share": 25}, "added_cations_1e14_per_cm2": {"Pm": 1.81, "Ti": 5.44}, "method": "Learned potentials made this structure. NEP89 quenched the two films, and PET-MAD relaxed them, and then, with every mass set to 25 u, melted the middle of the stack at 5000 K, held it at 3200 K for 4.5 ps, cooled it to 1400 K in 9 ps and then to 100 K, and relaxed it. r²SCAN in our DFT code at 500 eV (PAW, Γ point, dipole correction) then relaxed it for up to 12 steps, towards 0.12 eV/Å. Atoms tagged 0 stayed where the potentials put them, and those tagged 2 moved as one body. The undoped stacks' and crystalline oxides' values were calculated beforehand in our DFT code, with the same PAW files. A threshold shift is the vacuum step of a blank, which is the same stack with a layer of HfO₂, less this stack's. The learned potential is poor for open 4f shells, so it melted La in place of Pm, and only the DFT relaxation tells the two apart. There Pm is trivalent, with its 4f electrons held in the core, so their levels are left out of the gap.", "check_against_measurements": "This method missed its check: for six elements, differences between mean shifts were 0.32 V off, where 0.25 was allowed and predicting no change gives 0.44. That supports a large change's direction, and not its size. The other quantities are unchecked. No measured shift was compared for Pm. Measured with Ti alone, in other stacks: about +0.25 V for 1 nm of its oxide (Maeng et al., Applied Physics Letters 96, 082905, 2010).", "limits": "There is no silicon channel, gate metal or fixed charge, and the layer was put at the interface by hand. The potentials have no explicit long-range electrostatics. PET-MAD's energies favour large dipoles more than r²SCAN's do, so it probably exaggerates differences between layers. The slab's free faces can set its gap. The melt's height is fixed by an assumed volume for each oxide, which the added thickness mostly repeats.", "note": "This is one small glass. Its step scatters from glass to glass by 0.6 to 1.2 V, depending on the layer, so only the mean of many is a prediction. A state's shares are as our DFT code divides it among the atoms, and another division would give other shares.", "caution": "Some of these results are doubtful; see the notes after them.", "zero_of_the_shifts": "The blank only adds HfO₂ to HfO₂, which should shift nothing, yet its vacuum step lies 0.26 ± 0.05 V from that of the stack with no layer, for an unknown cause. So the zero of these shifts is unsure by about that much, and those from the blank were mostly more negative than the measured ones. This layer's mean shift is negative from the blank and positive from the stack with no layer, so the calculation doesn't show which way it moves a threshold.", "threshold_shift_of_all_cells_V": {"mean": -0.133, "standard_error": 0.073, "cells": 127, "mean_from_the_stack_with_no_layer": 0.135}, "r2SCAN": {"vacuum_step_hafnia_less_silica_eV": -2.332, "slab_gap_eV": 2.908, "highest_filled_state_shares": {"Si": 0.04, "O": 0.93, "Hf": 0.0, "Ti": 0.01, "Pm": 0.02}, "lowest_empty_state_shares": {"Si": 0.0, "O": 0.21, "Hf": 0.02, "Ti": 0.75, "Pm": 0.01}, "threshold_shift_V": 0.415, "largest_force_left_eV_per_angstrom": 0.104, "dopants": {"Pm": {"effective_coordination_number": 5.98, "oxygen_bond_angstrom": 2.386, "share_of_its_oxygens_on_Si": 0.31, "share_of_its_oxygens_on_Hf": 0.62}, "Ti": {"effective_coordination_number": 4.41, "oxygen_bond_angstrom": 1.872, "share_of_its_oxygens_on_Si": 0.3, "share_of_its_oxygens_on_Hf": 0.52}}, "Si_O_Si_bridges": 43, "oxygens_on_one_Si": 10, "O_O_bonds": 0}, "structure_from_the_learned_potentials": {"cell_angstrom": [10.5, 10.5, 29.0], "elements": "Si Si O O Si O Si O O O O O Si O O O Si O O O O Si O O Si O O O O O Si O O O O O O Si O O Si O O O Si O O O O O O Si O Si O O O Si O Si Si O Si Si Si Si Si O Si O Si O O O O Hf O Hf O O Hf O O Hf Hf Hf O Hf Hf O Hf O O O O O O O O Hf Hf O O O Hf Hf O Hf O O O O O Hf O O Hf Hf O O O Hf O O O O O Hf O O O Hf Hf O O O O Hf Hf Hf O O O O O Ti Ti O Ti O O O Ti O O O O O O O O Pm Ti Pm Ti O O", "tags": "11101100101010010100111100111001100011101110011100100000011110100000011022212222111112112111122221212221221222112112221111211121112221221121212111111111111111111111111", "positions_angstrom": [[1.497, 8.089, 10.946], [9.304, 4.302, 12.958], [9.341, 7.237, 10.106], [8.092, 8.083, 7.708], [0.249, 2.927, 9.0], [7.416, 9.533, 11.168], [3.524, 4.917, 7.733], [3.116, 3.634, 6.789], [0.828, 0.744, 12.459], [4.098, 6.416, 5.242], [4.15, 3.037, 11.637], [0.769, 2.7, 5.812], [1.078, 0.737, 14.078], [2.774, 8.664, 6.212], [2.64, 6.227, 7.374], [7.682, 1.304, 9.612], [5.498, 5.743, 5.874], [0.531, 4.42, 9.566], [1.29, 6.825, 5.286], [4.812, 10.078, 5.806], [1.831, 9.38, 10.036], [1.856, 5.177, 10.142], [8.146, 3.609, 13.932], [3.74, 0.547, 10.72], [6.309, 0.128, 6.0], [5.06, 5.32, 7.38], [5.428, 8.313, 12.496], [4.464, 6.068, 11.436], [3.151, 4.661, 9.277], [6.863, 2.955, 7.443], [2.055, 2.389, 6.769], [5.257, 2.132, 9.321], [0.309, 8.137, 11.988], [10.346, 6.828, 7.627], [1.585, 2.335, 8.327], [8.13, 5.674, 8.721], [8.73, 1.101, 12.017], [7.481, 0.659, 11.099], [6.09, 1.252, 11.673], [6.619, 6.899, 5.818], [10.218, 1.698, 11.775], [10.398, 1.912, 10.193], [7.094, 6.888, 11.197], [3.594, 10.123, 8.241], [2.75, 7.057, 5.981], [9.892, 7.476, 15.615], [8.701, 4.924, 11.554], [4.335, 8.492, 10.114], [6.418, 1.572, 5.24], [9.166, 7.465, 5.386], [10.096, 5.342, 13.938], [3.431, 10.082, 6.634], [10.021, 4.987, 5.875], [7.791, 7.989, 6.1], [2.642, 0.963, 6.27], [6.151, 4.342, 5.266], [6.517, 0.387, 7.585], [4.308, 7.666, 11.518], [1.634, 6.776, 10.008], [3.386, 9.79, 9.779], [4.776, 1.792, 10.859], [9.66, 3.036, 7.796], [8.255, 6.029, 10.462], [9.029, 7.041, 8.547], [10.364, 6.546, 6.016], [6.956, 3.012, 5.81], [6.589, 1.735, 8.47], [8.534, 3.008, 5.413], [9.867, 3.431, 6.221], [10.302, 3.132, 12.52], [7.004, 8.264, 12.081], [7.341, 9.453, 5.547], [5.981, 7.374, 23.753], [8.373, 9.123, 21.746], [3.173, 0.373, 23.701], [2.905, 1.988, 16.326], [5.652, 2.124, 21.942], [9.79, 0.37, 22.231], [5.98, 0.374, 23.754], [3.123, 9.125, 21.744], [2.658, 9.383, 16.351], [6.83, 8.323, 16.443], [9.685, 3.618, 16.294], [3.232, 2.001, 19.619], [3.197, 5.591, 15.94], [7.124, 9.123, 23.331], [1.844, 8.947, 18.2], [8.324, 1.957, 19.623], [4.539, 7.374, 22.227], [2.978, 5.41, 14.005], [3.276, 9.21, 19.596], [4.434, 2.014, 17.986], [9.503, 9.372, 17.991], [5.652, 5.623, 21.941], [3.123, 2.125, 21.744], [0.731, 0.37, 23.757], [3.123, 5.627, 21.744], [5.438, 4.555, 13.554], [8.421, 3.874, 23.705], [8.327, 5.833, 19.516], [1.876, 5.621, 23.332], [5.98, 3.875, 23.755], [0.401, 9.122, 21.944], [2.898, 7.569, 15.656], [7.126, 5.623, 23.332], [1.876, 2.121, 23.332], [6.537, 3.359, 16.114], [7.125, 2.122, 23.332], [0.731, 3.872, 23.76], [3.171, 3.873, 23.7], [9.429, 5.611, 17.85], [3.976, 7.33, 20.106], [8.372, 2.125, 21.747], [5.677, 7.166, 17.736], [4.47, 8.867, 17.9], [3.172, 7.374, 23.703], [9.788, 7.371, 22.232], [4.54, 3.874, 22.227], [4.419, 0.344, 20.086], [9.388, 3.967, 19.947], [7.081, 7.681, 19.15], [5.453, 3.894, 17.715], [0.4, 5.621, 21.945], [1.482, 0.573, 16.797], [5.412, 5.837, 16.081], [9.492, 7.351, 20.146], [0.4, 2.122, 21.947], [8.438, 9.102, 19.601], [4.132, 3.912, 20.011], [1.954, 2.773, 18.149], [0.732, 7.371, 23.756], [1.877, 9.12, 23.331], [9.788, 3.871, 22.232], [7.824, 1.029, 16.019], [8.422, 7.374, 23.706], [8.422, 0.372, 23.704], [9.664, 0.297, 20.191], [0.226, 3.913, 18.206], [4.54, 0.375, 22.229], [0.411, 0.162, 18.424], [5.651, 9.124, 21.941], [9.879, 1.996, 18.318], [8.372, 5.626, 21.747], [6.841, 2.808, 18.73], [2.075, 4.839, 11.692], [8.8, 2.265, 15.298], [6.525, 4.682, 14.879], [7.254, 0.227, 19.298], [3.165, 5.552, 19.73], [1.169, 5.271, 16.436], [2.146, 1.881, 14.507], [2.792, 7.975, 12.064], [9.878, 5.554, 15.924], [10.121, 1.21, 14.692], [7.838, 8.195, 13.486], [4.014, 0.314, 16.006], [1.551, 9.732, 14.571], [3.951, 5.766, 18.026], [7.926, 5.961, 15.341], [1.519, 5.127, 19.356], [3.864, 3.722, 16.216], [6.081, 0.334, 17.29], [3.815, 4.679, 12.434], [1.194, 7.307, 13.817], [8.103, 7.764, 15.234], [1.936, 0.438, 19.76], [6.543, 5.412, 18.569]]}, "structure_after_r2SCAN": {"cell_angstrom": [10.5, 10.5, 29.0], "elements": "Si Si O O Si O Si O O O O O Si O O O Si O O O O Si O O Si O O O O O Si O O O O O O Si O O Si O O O Si O O O O O O Si O Si O O O Si O Si Si O Si Si Si Si Si O Si O Si O O O O Hf O Hf O O Hf O O Hf Hf Hf O Hf Hf O Hf O O O O O O O O Hf Hf O O O Hf Hf O Hf O O O O O Hf O O Hf Hf O O O Hf O O O O O Hf O O O Hf Hf O O O O Hf Hf Hf O O O O O Ti Ti O Ti O O O Ti O O O O O O O O Pm Ti Pm Ti O O", "tags": "11101100101010010100111100111001100011101110011100100000011110100000011022212222111112112111122221212221221222112112221111211121112221221121212111111111111111111111111", "positions_angstrom": [[1.467, 8.08, 10.963], [9.308, 4.279, 12.916], [9.321, 7.25, 10.106], [8.092, 8.083, 7.708], [0.244, 2.923, 8.991], [7.375, 9.534, 11.191], [3.524, 4.917, 7.733], [3.116, 3.634, 6.789], [0.752, 0.665, 12.408], [4.098, 6.416, 5.242], [4.11, 3.042, 11.595], [0.769, 2.7, 5.812], [0.998, 0.623, 14.021], [2.774, 8.664, 6.212], [2.64, 6.227, 7.374], [7.663, 1.301, 9.623], [5.498, 5.743, 5.874], [0.514, 4.421, 9.546], [1.29, 6.825, 5.286], [4.812, 10.078, 5.806], [1.805, 9.374, 10.057], [1.83, 5.19, 10.11], [8.124, 3.61, 13.872], [3.691, 0.563, 10.709], [6.309, 0.128, 6.0], [5.06, 5.32, 7.38], [5.399, 8.289, 12.514], [4.436, 6.072, 11.405], [3.141, 4.67, 9.276], [6.863, 2.955, 7.443], [2.055, 2.389, 6.769], [5.244, 2.13, 9.304], [0.284, 8.096, 12.008], [10.346, 6.828, 7.627], [1.585, 2.335, 8.327], [8.13, 5.674, 8.721], [8.674, 1.128, 12.018], [7.435, 0.659, 11.102], [6.042, 1.257, 11.667], [6.619, 6.899, 5.818], [10.177, 1.674, 11.747], [10.368, 1.904, 10.173], [7.088, 6.875, 11.218], [3.594, 10.123, 8.241], [2.75, 7.057, 5.981], [9.931, 7.392, 15.551], [8.716, 4.918, 11.526], [4.311, 8.512, 10.136], [6.418, 1.572, 5.24], [9.166, 7.465, 5.386], [10.11, 5.322, 13.886], [3.431, 10.082, 6.634], [10.021, 4.987, 5.875], [7.791, 7.989, 6.1], [2.642, 0.963, 6.27], [6.151, 4.342, 5.266], [6.517, 0.387, 7.585], [4.273, 7.668, 11.523], [1.617, 6.789, 9.994], [3.35, 9.794, 9.775], [4.742, 1.791, 10.828], [9.66, 3.036, 7.796], [8.244, 6.031, 10.449], [9.029, 7.041, 8.547], [10.364, 6.546, 6.016], [6.956, 3.012, 5.81], [6.589, 1.735, 8.47], [8.534, 3.008, 5.413], [9.867, 3.431, 6.221], [10.306, 3.095, 12.513], [6.974, 8.254, 12.089], [7.341, 9.453, 5.547], [5.886, 7.239, 23.659], [8.278, 8.988, 21.652], [3.079, 0.238, 23.606], [2.88, 1.871, 16.228], [5.557, 1.989, 21.848], [9.695, 0.235, 22.137], [5.886, 0.239, 23.659], [3.029, 8.989, 21.649], [2.61, 9.281, 16.253], [6.818, 8.284, 16.44], [9.631, 3.53, 16.205], [3.185, 1.871, 19.512], [3.157, 5.498, 15.862], [7.03, 8.988, 23.236], [1.805, 8.828, 18.104], [8.25, 1.812, 19.506], [4.444, 7.238, 22.132], [2.887, 5.388, 13.938], [3.224, 9.082, 19.5], [4.407, 1.858, 17.886], [9.494, 9.208, 17.904], [5.557, 5.488, 21.847], [3.028, 1.99, 21.65], [0.637, 0.235, 23.662], [3.028, 5.492, 21.65], [5.375, 4.548, 13.522], [8.327, 3.739, 23.611], [8.272, 5.698, 19.428], [1.782, 5.486, 23.237], [5.886, 3.74, 23.661], [0.307, 8.987, 21.849], [2.793, 7.461, 15.579], [7.031, 5.488, 23.237], [1.782, 1.986, 23.237], [6.512, 3.326, 16.023], [7.031, 1.987, 23.237], [0.636, 3.736, 23.665], [3.077, 3.738, 23.605], [9.379, 5.492, 17.776], [3.923, 7.204, 20.015], [8.278, 1.989, 21.653], [5.64, 7.071, 17.673], [4.445, 8.783, 17.821], [3.078, 7.239, 23.608], [9.694, 7.236, 22.137], [4.445, 3.739, 22.133], [4.355, 0.216, 20.005], [9.329, 3.822, 19.856], [7.03, 7.531, 19.104], [5.417, 3.776, 17.618], [0.306, 5.486, 21.85], [1.456, 0.466, 16.719], [5.363, 5.79, 16.007], [9.434, 7.219, 20.061], [0.306, 1.987, 21.852], [8.389, 8.966, 19.489], [4.064, 3.775, 19.924], [1.902, 2.644, 18.062], [0.638, 7.236, 23.662], [1.783, 8.985, 23.236], [9.694, 3.736, 22.138], [7.709, 0.971, 15.944], [8.327, 7.239, 23.612], [8.327, 0.237, 23.61], [9.595, 0.162, 20.092], [0.158, 3.77, 18.101], [4.446, 0.24, 22.134], [0.369, 0.036, 18.331], [5.556, 8.989, 21.846], [9.805, 1.856, 18.202], [8.278, 5.49, 21.652], [6.792, 2.685, 18.623], [2.024, 4.849, 11.664], [8.717, 2.183, 15.218], [6.504, 4.664, 14.809], [7.201, 0.079, 19.112], [3.098, 5.419, 19.632], [1.144, 5.135, 16.385], [2.085, 1.758, 14.436], [2.759, 7.949, 12.09], [9.882, 5.488, 15.865], [10.052, 1.104, 14.662], [7.808, 8.201, 13.499], [3.987, 0.193, 15.906], [1.474, 9.611, 14.499], [3.9, 5.665, 17.949], [7.899, 5.96, 15.295], [1.456, 4.998, 19.261], [3.82, 3.621, 16.142], [6.0, 0.198, 17.17], [3.759, 4.677, 12.372], [1.176, 7.207, 13.776], [8.122, 7.751, 15.228], [1.88, 0.314, 19.676], [6.495, 5.29, 18.466]]}, "notes_on_the_results": {"known_limit": "Where our DFT code holds a lanthanide's 4f shell in the core, it uses pslibrary's PAW files with an added f projector. That projector was set by agreement with VASP, so a repeat in VASP isn't wholly independent. "}, "run_times": ["melt and quench of 2 cells with the learned potential PET-MAD, 64 runs (167 atoms): 2,032 to 8,424 s each on 4 vCPUs (AMD EPYC, Intel Xeon).", "r²SCAN relaxation in our DFT code, 128 runs (167 atoms): 123 to 1,285 s each on 16 vCPUs (AMD EPYC, Intel Xeon).", "HSE06 single point in our DFT code, 4 runs (167 atoms): 502 to 1,219 s each on 16 vCPUs (AMD EPYC, Intel Xeon)."]}